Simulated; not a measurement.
{"formula": "PdPtB", "space_group": "Fdd2", "property": "plasma frequency and Fermi velocity", "method": {"name": "r²SCAN", "program": "The DFT code and BoltzTraP2 26.3.1", "known_error": "In our tests on 28 metals, its plasma frequencies missed the measured ones by 13% in the median and were mostly too high, most of all in the magnets Fe and FeSn, at 1.7 and 2.6 times the measured."}, "notes": ["BoltzTraP2 interpolated the bands from 1555 irreducible k-points. The sums over the Fermi surface are at 300 K, without spin–orbit coupling. The plasma frequency is Drude's, unscreened. All electrons are taken to have one mean free path λ, which isn't calculated. Correlations that make electrons heavier are left out."], "caution": "The crystal's structure or ground state is in some doubt; see the notes after the results.", "structure": {"cell": {"a": 8.733, "b": 10.408, "c": 6.715}, "sites": [["Pd", "16b", 0.0767, 0.1204, 0], ["Pt", "16b", 0.0195, 0.1314, 0.4262], ["B", "16b", 0.0501, 0.2279, 0.7065]], "relaxed_in": "r²SCAN", "starting_structure": "a calculated one, made by putting other elements into a structure from the Materials Project or the Crystallography Open Database and relaxing it with the learned potential PET-OMat"}, "values": {"plasma_frequency_eV": 4.19, "rms_fermi_velocity_1e5_m_per_s": 5.5, "resistivity_times_mean_free_path_1e-16_ohm_m2": 16.7, "lowest_plasma_frequency_eV": 3.36, "highest_plasma_frequency_eV": 4.98, "resistivity_times_mean_free_path_along_best_axis_1e-16_ohm_m2": 12.6, "resistivity_times_mean_free_path_along_worst_axis_1e-16_ohm_m2": 25.2}, "ground_state": {"method": "r²SCAN", "program": "dft", "energy_above_hull_meV_per_atom": 21, "magnetic_order": "none"}, "notes_on_the_results": {"notes": ["The plasma frequency is 4.98 eV along b, 4.08 along c and 3.36 along a, with a root mean square of 4.19. On their own k-mesh, these sums have 0.28 states per eV and atom at the Fermi level.", "The resistivity times λ is 12.6 × 10⁻¹⁶ Ω m² along b, 16.6 along c and 25.2 along a, with a harmonic mean of 16.7.", "The remaining notes are on the crystal's structure and ground state.", "The crystal lies 21 meV per atom above another structure of this formula, one from Alexandria in space group Pmn2_1."]}, "run_times": {"this_property": ["r²SCAN single point with band energies, 8 runs (12 atoms, 7×7×7 k-mesh): from 8 s (bands at 106 k-points) to 37 s (bands at 777 k-points) on 16 vCPUs (AMD EPYC), summing to 2.9 min.", "BoltzTraP2, band interpolation and Boltzmann transport, 4 runs (12 atoms, 4 bands): from 6 s (106 irreducible k-points) to 13 s (1,555 irreducible k-points) on 4 vCPUs, summing to 33 s.", "Together these used 48 vCPU-minutes."]}}